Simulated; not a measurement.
{"series": "Single impacts of Ar at 50 eV on Si(100), along the normal, aimed at a point 0.1 Å from the highest atom of the first element in the host's formula", "what_changes": "the surface's ending or coverage, and with it the atoms at the aim", "about": "These values are gathered from the members' own records, and the series may have further members that aren't given here. A pair of members is compared in the methods that have both. The methods disagree on it if two put it in opposite orders, each by more than any stated margin, and it's otherwise too close to tell if one is within that margin. Signs are counted likewise. A percentage is null where the mean size is within the margin. Agreement between methods doesn't show that they're right.", "quantities": [{"quantity": "the share of its energy that the projectile takes away, in %", "methods_and_checks": ["Each value is from one trajectory of a neutral atom into a slab at rest, by Born–Oppenheimer dynamics in VASP in the functional that is named. It hasn't been checked against measurements. The periodic cells are small, which can change what leaves and the damage. Such cells were tested against much larger ones with Ar, on a learned potential. Where either cell lost an atom off its top, both lost as many in about 70%. The counts of broken bonds differed by 28% of their mean. Bonds are judged by distance."], "members": [{"member": "Si(100)-(2×1), with one Br on each dimer atom", "note": "It's left out, since recoils collided across the periodic cell's side. Its own record lists a doubt."}, {"member": "Si(100)-(2×1), with one Cl on each dimer atom", "note": "In r²SCAN: The Ar is reflected, and keeps 1.58 eV (3.2% of its energy). Nothing else leaves within 595 fs. Its own record lists a doubt.", "r²SCAN": 3.2}, {"member": "Si(100)-(2×1), with one F on each dimer atom", "note": "In r²SCAN: The Ar is reflected, and keeps 1.08 eV (2.2% of its energy). Nothing else leaves within 463 fs. Once relaxed, atoms of the slab that have moved by over 1 Å: 1 F (it began 1.5 Å above the host's top). The furthest move is 5.58 Å. Bonds between its remaining atoms that are broken: 1 Si–F. New ones: 1 Si–F (1.97 Å).", "r²SCAN": 2.2}, {"member": "Si(100)-(2×1), with one H on each dimer atom", "note": "In r²SCAN: The Ar is reflected, and keeps 1.03 eV (2.1% of its energy). Nothing else leaves within 421 fs. Once relaxed, atoms of the slab that have moved by over 1 Å: 1 Si and 1 H (the deepest began level with the host's top). The furthest move is 9.30 Å. Bonds between its remaining atoms that are broken: 2 Si–Si and 1 Si–H. New ones: 6 Si–Si (2.39 to 2.69 Å). Still in the cell, but no longer within a bond's length of the slab: H. Its own record lists a doubt.", "r²SCAN": 2.1}, {"member": "Si(100)-(2×1), with one NH₂ and one H on each dimer, and every NH₂ on the same side of the row", "note": "In r²SCAN: The Ar is reflected, and keeps 0.75 eV (1.5% of its energy). Knocked off the top: H. Its own record lists a doubt.", "r²SCAN": 1.5, "PBEsol": 0.8, "RPBE": 2.3}, {"member": "bare Si(100), with buckled dimers (p(2×2))", "note": "In r²SCAN: The Ar is reflected, and keeps 1.15 eV (2.3% of its energy). Nothing else leaves within 529 fs. Once relaxed, atoms of the slab that have moved by over 1 Å: 4 Si (the deepest began 5.5 Å beneath the host's top), of which 2 took a like atom's place. The furthest move is 4.53 Å. Bonds between its remaining atoms that are broken: 11 Si–Si. New ones: 17 Si–Si (2.32 to 2.76 Å). Its own record lists a doubt.", "r²SCAN": 2.3}, {"member": "bare Si(100), with buckled dimers (p(2×2)), after adding 10.2 Cl per nm²", "note": "In r²SCAN: The Ar is reflected, and keeps 0.74 eV (1.5% of its energy). Knocked off the top: Cl and SiCl₂. Once relaxed, atoms of the slab that have moved by over 1 Å: 3 Si and 3 Cl (the deepest began 2.5 Å beneath the host's top), of which 2 took a like atom's place. The furthest move is 3.25 Å. Bonds between its remaining atoms that are broken: 3 Si–Cl and 2 Si–Si. New ones: 5 Si–Si and 4 Si–Cl (2.06 to 2.55 Å). Its own record lists a doubt.", "r²SCAN": 1.5}, {"member": "bare Si(100), with buckled dimers (p(2×2)), after adding 13.5 F per nm²", "note": "In r²SCAN: The Ar is reflected, and keeps 2.04 eV (4.1% of its energy). Nothing else leaves within 422 fs. Once relaxed, atoms of the slab that have moved by over 1 Å: 9 Si and 7 F (the deepest began 6.2 Å beneath the host's top), of which 3 took a like atom's place. The furthest move is 4.66 Å. Bonds between its remaining atoms that are broken: 13 Si–Si and 3 Si–F. New ones: 12 Si–Si and 3 Si–F (1.60 to 2.48 Å). Its own record lists a doubt.", "r²SCAN": 4.1}]}, {"quantity": "the projectile's greatest depth beneath the top layer of Si atoms, in Å", "methods_and_checks": ["Each value is from one trajectory of a neutral atom into a slab at rest, by Born–Oppenheimer dynamics in VASP in the functional that is named. It hasn't been checked against measurements. That layer's height is the one above which the slab at rest has about one such atom per 30 Å²."], "members": [{"member": "Si(100)-(2×1), with one Br on each dimer atom", "note": "Its highest Si, which is bonded to 3 Si and 1 Br, lies 0.0 Å above that layer, and its highest atom of any kind 2.1 Å. Its own record lists a doubt.", "r²SCAN": -2.43}, {"member": "Si(100)-(2×1), with one Cl on each dimer atom", "note": "Its highest Si, which is bonded to 3 Si and 1 Cl, lies 0.0 Å above that layer, and its highest atom of any kind 1.9 Å. Its own record lists a doubt.", "r²SCAN": -0.83}, {"member": "Si(100)-(2×1), with one F on each dimer atom", "note": "Its highest Si, which is bonded to 3 Si and 1 F, lies 0.0 Å above that layer, and its highest atom of any kind 1.5 Å.", "r²SCAN": -0.34}, {"member": "Si(100)-(2×1), with one H on each dimer atom", "note": "Its highest Si, which is bonded to 3 Si and 1 H, lies 0.0 Å above that layer, and its highest atom of any kind 1.4 Å. Its own record lists a doubt.", "r²SCAN": 0.13}, {"member": "Si(100)-(2×1), with one NH₂ and one H on each dimer, and every NH₂ on the same side of the row", "note": "Its highest Si, which is bonded to 3 Si and 1 N, lies 0.0 Å above that layer, and its highest atom of any kind 2.3 Å. Its own record lists a doubt.", "r²SCAN": 0.05, "PBEsol": 0.35, "RPBE": -0.03}, {"member": "bare Si(100), with buckled dimers (p(2×2))", "note": "Its highest Si, which is bonded to 3 Si, lies 0.0 Å above that layer, and its highest atom of any kind 0.0 Å. Its own record lists a doubt.", "r²SCAN": 0.53}, {"member": "bare Si(100), with buckled dimers (p(2×2)), after adding 10.2 Cl per nm²", "note": "Its highest Si, which is bonded to 1 Si and 3 Cl, lies 2.8 Å above that layer, and its highest atom of any kind 3.8 Å. Its own record lists a doubt.", "r²SCAN": -3.76}, {"member": "bare Si(100), with buckled dimers (p(2×2)), after adding 13.5 F per nm²", "note": "Its highest Si, which is bonded to 2 Si and 2 F, lies 0.2 Å above that layer, and its highest atom of any kind 1.2 Å. Its own record lists a doubt.", "r²SCAN": -1.28}]}, {"quantity": "the greatest kinetic energy of any of the slab's atoms, in eV", "methods_and_checks": ["Each value is from one trajectory of a neutral atom into a slab at rest, by Born–Oppenheimer dynamics in VASP in the functional that is named. It hasn't been checked against measurements."], "members": [{"member": "Si(100)-(2×1), with one Br on each dimer atom", "note": "Its own record lists a doubt.", "r²SCAN": 24.24}, {"member": "Si(100)-(2×1), with one Cl on each dimer atom", "note": "Its own record lists a doubt.", "r²SCAN": 28.18}, {"member": "Si(100)-(2×1), with one F on each dimer atom", "r²SCAN": 27.67}, {"member": "Si(100)-(2×1), with one H on each dimer atom", "note": "Its own record lists a doubt.", "r²SCAN": 34.91}, {"member": "Si(100)-(2×1), with one NH₂ and one H on each dimer, and every NH₂ on the same side of the row", "note": "Its own record lists a doubt.", "r²SCAN": 19.89, "PBEsol": 13.39, "RPBE": 19.48}, {"member": "bare Si(100), with buckled dimers (p(2×2))", "note": "Its own record lists a doubt.", "r²SCAN": 42.29}, {"member": "bare Si(100), with buckled dimers (p(2×2)), after adding 10.2 Cl per nm²", "note": "Its own record lists a doubt.", "r²SCAN": 20.48}, {"member": "bare Si(100), with buckled dimers (p(2×2)), after adding 13.5 F per nm²", "note": "Its own record lists a doubt.", "r²SCAN": 24.0}]}, {"quantity": "the potential energy at the step with the greatest force on the projectile, in eV", "methods_and_checks": ["Single points in VASP on structures from one r²SCAN trajectory for each member, counted from the slab at rest and the projectile far away. All the methods share those structures, and what an impact leaves is partly chance, so their agreement doesn't make a jump between members a trend. No such energy has been checked against a measurement."], "members": [{"member": "Si(100)-(2×1), with one Br on each dimer atom", "note": "Its own record lists a doubt.", "r²SCAN": 25.8, "r²SCAN+rVV10": 25.64, "PBEsol": 24.55, "RPBE": 25.92}, {"member": "Si(100)-(2×1), with one Cl on each dimer atom", "note": "Its own record lists a doubt.", "r²SCAN": 19.18, "r²SCAN+rVV10": 19.03, "PBEsol": 18.09, "RPBE": 19.21}, {"member": "Si(100)-(2×1), with one F on each dimer atom", "r²SCAN": 15.79, "r²SCAN+rVV10": 15.65, "PBEsol": 14.99, "RPBE": 16.04}, {"member": "Si(100)-(2×1), with one H on each dimer atom", "note": "Its own record lists a doubt.", "r²SCAN": 20.34, "r²SCAN+rVV10": 20.17, "PBEsol": 19.5, "RPBE": 20.8}, {"member": "Si(100)-(2×1), with one NH₂ and one H on each dimer, and every NH₂ on the same side of the row", "note": "Its own record lists a doubt.", "r²SCAN": 11.77, "r²SCAN+rVV10": 11.64, "PBEsol": 10.89, "RPBE": 11.82}, {"member": "bare Si(100), with buckled dimers (p(2×2))", "note": "Its own record lists a doubt.", "r²SCAN": 20.04, "r²SCAN+rVV10": 19.91, "PBEsol": 19.45, "RPBE": 20.61}, {"member": "bare Si(100), with buckled dimers (p(2×2)), after adding 10.2 Cl per nm²", "note": "Its own record lists a doubt.", "r²SCAN": 27.62, "r²SCAN+rVV10": 27.49, "PBEsol": 26.42, "RPBE": 28.03}, {"member": "bare Si(100), with buckled dimers (p(2×2)), after adding 13.5 F per nm²", "note": "Its own record lists a doubt.", "r²SCAN": 25.52, "r²SCAN+rVV10": 25.38, "PBEsol": 24.59, "RPBE": 26.06}], "agreement": {"margin": 0.2, "all methods": {"on_each_member's_sign": {"agree": 8, "disagree": 0}, "on_each_pair's_order": {"agree": 26, "disagree": 0, "too_close_to_tell": 2}}, "r²SCAN+rVV10 against r²SCAN": {"on_each_member's_sign": {"agree": 8, "disagree": 0}, "on_each_pair's_order": {"agree": 28, "disagree": 0}, "mean_difference": -0.144, "mean_absolute_difference_as_percent_of_the_mean_size": 0.7, "mean_absolute_difference_in_changes_between_members_as_percent_of_their_mean_size": 0.3}, "PBEsol against r²SCAN": {"on_each_member's_sign": {"agree": 8, "disagree": 0}, "on_each_pair's_order": {"agree": 26, "disagree": 0, "too_close_to_tell": 2}, "mean_difference": -0.947, "mean_absolute_difference_as_percent_of_the_mean_size": 4.6, "mean_absolute_difference_in_changes_between_members_as_percent_of_their_mean_size": 4.1}, "RPBE against r²SCAN": {"on_each_member's_sign": {"agree": 8, "disagree": 0}, "on_each_pair's_order": {"agree": 26, "disagree": 0, "too_close_to_tell": 2}, "mean_difference": 0.304, "mean_absolute_difference_as_percent_of_the_mean_size": 1.5, "mean_absolute_difference_in_changes_between_members_as_percent_of_their_mean_size": 4.1}}}, {"quantity": "the lasting energy of the relaxed slab and of all that left it, in eV", "methods_and_checks": ["Single points in VASP on structures from one r²SCAN trajectory for each member, counted from the slab at rest and the projectile far away. All the methods share those structures, and what an impact leaves is partly chance, so their agreement doesn't make a jump between members a trend. No such energy has been checked against a measurement. The periodic cells are small, which can change what leaves and the damage. Such cells were tested against much larger ones with Ar, on a learned potential. Where either cell lost an atom off its top, both lost as many in about 70%. The counts of broken bonds differed by 28% of their mean. Bonds are judged by distance."], "members": [{"member": "Si(100)-(2×1), with one Br on each dimer atom", "note": "It's left out, since recoils collided across the periodic cell's side. Its own record lists a doubt."}, {"member": "Si(100)-(2×1), with one Cl on each dimer atom", "note": "It's left out, since a chain of replacements ran round the periodic cell. Its own record lists a doubt."}, {"member": "Si(100)-(2×1), with one F on each dimer atom", "note": "One k-point couples the damage to its periodic images, so each method's value includes +0.03 eV, by which a shifted 2×2 mesh changes r²SCAN's on the same structures.", "r²SCAN": 3.82, "r²SCAN+rVV10": 3.74, "PBEsol": 3.3, "RPBE": 3.75}, {"member": "Si(100)-(2×1), with one H on each dimer atom", "note": "One k-point couples the damage to its periodic images, so each method's value includes +0.50 eV, by which a shifted 2×2 mesh changes r²SCAN's on the same structures. Its own record lists a doubt.", "r²SCAN": 8.04, "r²SCAN+rVV10": 7.92, "PBEsol": 6.77, "RPBE": 7.51}, {"member": "Si(100)-(2×1), with one NH₂ and one H on each dimer, and every NH₂ on the same side of the row", "note": "It's left out, since recoils collided across the periodic cell's side. Its own record lists a doubt."}, {"member": "bare Si(100), with buckled dimers (p(2×2))", "note": "One k-point couples the damage to its periodic images, so each method's value includes +1.23 eV, by which a shifted 2×2 mesh changes r²SCAN's on the same structures. Its own record lists a doubt.", "r²SCAN": 6.51, "r²SCAN+rVV10": 6.37, "PBEsol": 4.74, "RPBE": 5.97}, {"member": "bare Si(100), with buckled dimers (p(2×2)), after adding 10.2 Cl per nm²", "note": "One k-point couples the damage to its periodic images, so each method's value includes +0.26 eV, by which a shifted 2×2 mesh changes r²SCAN's on the same structures. Its own record lists a doubt.", "r²SCAN": 9.48, "r²SCAN+rVV10": 9.8, "PBEsol": 8.75, "RPBE": 8.2}, {"member": "bare Si(100), with buckled dimers (p(2×2)), after adding 13.5 F per nm²", "note": "One k-point couples the damage to its periodic images, so each method's value includes +0.34 eV, by which a shifted 2×2 mesh changes r²SCAN's on the same structures. Its own record lists a doubt.", "r²SCAN": 7.22, "r²SCAN+rVV10": 7.3, "PBEsol": 6.59, "RPBE": 6.68}], "agreement": {"margin": 0.3, "all methods": {"on_each_member's_sign": {"agree": 5, "disagree": 0}, "on_each_pair's_order": {"agree": 9, "disagree": 0, "too_close_to_tell": 1}}, "r²SCAN+rVV10 against r²SCAN": {"on_each_member's_sign": {"agree": 5, "disagree": 0}, "on_each_pair's_order": {"agree": 10, "disagree": 0}, "mean_difference": 0.012, "mean_absolute_difference_as_percent_of_the_mean_size": 2.1, "mean_absolute_difference_in_changes_between_members_as_percent_of_their_mean_size": 8.7}, "PBEsol against r²SCAN": {"on_each_member's_sign": {"agree": 5, "disagree": 0}, "on_each_pair's_order": {"agree": 9, "disagree": 0, "too_close_to_tell": 1}, "mean_difference": -0.984, "mean_absolute_difference_as_percent_of_the_mean_size": 14.0, "mean_absolute_difference_in_changes_between_members_as_percent_of_their_mean_size": 24.4}, "RPBE against r²SCAN": {"on_each_member's_sign": {"agree": 5, "disagree": 0}, "on_each_pair's_order": {"agree": 10, "disagree": 0}, "mean_difference": -0.592, "mean_absolute_difference_as_percent_of_the_mean_size": 8.4, "mean_absolute_difference_in_changes_between_members_as_percent_of_their_mean_size": 18.9}}}]}